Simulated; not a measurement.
{"formula": "PtSc6O12", "space_group": "R-3", "property": "lattice thermal conductivity", "of": {"temperature_K": 300}, "method": {"name": "the phonons' Boltzmann equation with three-phonon, four-phonon and isotope scattering but none by electrons or spins, and wave-like tunnelling between branches, on forces from r²SCAN", "program": "The DFT code, phono3py 4.13 and FourPhonon 1.3, with our own scripts for the force constants", "known_error": "In our test on six metals, against the lattice's part in published calculations that have the electrons' scattering, three came within 15% and three were about 2 to 4 times too high, and four carbides and nitrides that we checked for their high values were 4 to 9 times too high."}, "notes": ["The crystal is taken as perfectly ordered, and any mixing of its elements on one kind of site, as in a solid solution, would usually lower the conductivity, and greatly if their masses differ widely.", "The conductivity is a mean over directions, for the perfect lattice as it is at 0 K, whether or not that survives to this temperature.", "The force constants were fitted to the forces in 74 randomly displaced supercells, without the long-range forces of Born charges, which need a gap.", "The forces are those of the ferromagnetic state that was calculated, at 0 K. Heat that the spins carry is left out, and so is their scattering of phonons. That scattering would lower the lattice's part, above all where the spins are disordered.", "In r²SCAN the crystal has no gap, or one of under 0.1 eV. Heat that electrons carry, which is most of a good metal's, is left out, and so is their scattering of phonons. In our test, InAs, InSb and black phosphorus, whose calculated gaps are under 0.1 eV, came within 13% of their measured conductivities. Cu, TiC and θ-TaN came within 15% of the lattice's part in published calculations that have that scattering, but W was 4 times as high. Al was about 2 to 3.5 times as high as published even without it. TiN, HfN, TaC and NbC, which were checked for their high values, were 4 to 9 times as high as published lattice parts.", "The strongest bonds set the cubic forces' share, which says little of a loosely held atom.", "The carriers' medians are weighted by the heat that each mode carries, and that of the free path needn't be the product of the other two. These medians follow whichever modes still carry the heat, so more scattering can raise them.", "Branches are counted from the lowest at each wavevector.", "The phonons' mesh has 375 wavevectors, and a listed mode's share of the heat is that of all its equivalent wavevectors together. The modes nearest Γ also stand for the longer waves that the mesh misses, so their shares, and those of the lowest frequencies, depend on the mesh. The four-phonon rates are sampled at random, so the lifetime and share of a mode that is scattered mostly that way can be far off.", "Tunnelling between branches is in the conductivity, and is left out of the shares of the heat and of the medians.", "An element's sites are numbered in the order in which the structure lists them.", "The heat capacity and the diffusivity too are the vibrations' alone.", "The supercells' electrons are smeared by 0.2 eV, which weakens any anomaly that comes from the Fermi surface.", "Wavevectors q are in the reciprocal axes of the conventional cell. After ≡ comes the shortest equivalent one.", "The values leave out spin–orbit coupling.", "The remaining notes are on the crystal's structure and ground state.", "The ground state's two gaps alone don't show whether spin–orbit coupling has inverted the bands.", "Without a U, r²SCAN can turn an insulating oxide or halide with moments into a metal.", "r²SCAN can give a metal moments that are too large, or that the real one lacks, and can choose the wrong order."], "caution": "Some of these results are doubtful; see the notes after them.", "values": {"conductivity_W_per_m_K": 4.4, "conductivity_by_axis_W_per_m_K": {"a": 4.0, "b": 4.0, "c": 5.2}, "isotopically_pure_conductivity_W_per_m_K": 4.4, "conductivity_in_100_nm_grains_W_per_m_K": 3.3, "conductivity_by_axis_within_one_100_nm_grain_W_per_m_K": {"a": 3.2, "b": 3.2, "c": 3.6}, "frequency_below_which_heat_is_carried_in_100_nm_grains_cm-1": {"50%": 82, "90%": 278}, "percent_of_heat_by_the_lowest_three_branches_in_100_nm_grains": 62, "lattice_thermal_diffusivity_mm2_per_s": 1.6, "isochoric_heat_capacity_MJ_per_m3_K": 2.8, "heat_carriers": {"median_free_path_nm": 36, "median_speed_km_per_s": 3.7, "median_lifetime_ps": 6.9, "percent_of_heat_capacity_that_carries_half_the_heat": 0.45}, "frequency_below_which_heat_is_carried_cm-1": {"50%": 64, "90%": 239}, "percent_of_heat_by_frequency_cm-1": {"0 to 50": 31, "50 to 100": 41, "100 to 150": 9, "150 to 200": 6, "200 to 250": 4, "250 to 300": 3, "300 to 350": 2, "over 350": 5}, "percent_of_heat_by_branch": {"1": 21, "2": 31, "3": 21, "4": 2, "5": 3, "6": 1, "7 to 57": 21}, "modes_that_carry_the_most_heat": [{"branch": 2, "at": "q = (1/5, 0, 0)", "equivalent_wavevectors": 6, "frequency_cm-1": 35, "speed_km_per_s": 4.3, "lifetime_ps": 26, "percent_of_heat": 7.5}, {"branch": 3, "at": "q = (1/5, 0, 0)", "equivalent_wavevectors": 6, "frequency_cm-1": 56, "speed_km_per_s": 6.4, "lifetime_ps": 11, "percent_of_heat": 7.1}, {"branch": 2, "at": "q = (1/5, 0, 1/5)", "equivalent_wavevectors": 6, "frequency_cm-1": 47, "speed_km_per_s": 4.1, "lifetime_ps": 24, "percent_of_heat": 5.3}, {"branch": 3, "at": "q = (0, 0, 1/5)", "equivalent_wavevectors": 2, "frequency_cm-1": 57, "speed_km_per_s": 7.3, "lifetime_ps": 14, "percent_of_heat": 4.0}, {"branch": 3, "at": "q = (0, 1/5, 1/5)", "equivalent_wavevectors": 6, "frequency_cm-1": 83, "speed_km_per_s": 6.5, "lifetime_ps": 6.8, "percent_of_heat": 3.8}, {"branch": 3, "at": "q = (1/5, 0, 1/5)", "equivalent_wavevectors": 6, "frequency_cm-1": 76, "speed_km_per_s": 6.0, "lifetime_ps": 7.4, "percent_of_heat": 3.5}, {"branch": 1, "at": "q = (1/5, 0, 0)", "equivalent_wavevectors": 6, "frequency_cm-1": 26, "speed_km_per_s": 3.5, "lifetime_ps": 18, "percent_of_heat": 3.4}, {"branch": 1, "at": "q = (0, 0, 1/5)", "equivalent_wavevectors": 2, "frequency_cm-1": 31, "speed_km_per_s": 4.0, "lifetime_ps": 40, "percent_of_heat": 3.4}], "heat_capacity_weighted_anharmonic_linewidth_percent_of_frequency": 3.0, "cubic_forces_at_classical_thermal_displacements_percent_of_harmonic": 15, "four_phonon_percent_of_heat_carrying_phonons_scattering": 24, "tunnelling_percent_of_conductivity": 18}, "structure": {"cell": {"a": 9.249, "c": 8.728}, "sites": [["Pt", "3a", 0, 0, 0], ["Sc", "18f", 0.0341, 0.2491, 0.6408], ["O", "18f", 0.0268, 0.1909, 0.8818], ["O", "18f", 0.0256, 0.2174, 0.3954]], "relaxed_in": "r²SCAN", "starting_structure": "a calculated one from the Alexandria database"}, "ground_state": {"method": "r²SCAN", "program": "dft", "energy_above_hull_meV_per_atom": 73, "magnetic_order": "ferromagnetic"}, "notes_on_the_results": {"notes": ["The conductivity would be 32% higher without four-phonon scattering, and unchanged in the relaxation-time approximation.", "Our own correction for the longest sound waves, which phono3py's mesh samples poorly, gives 15% of the conductivity.", "The grains' walls are taken to scatter every phonon. The conductivity in grains includes 0.80 W/(m K) of tunnelling, which was calculated again with the walls' scattering added to the modes' widths. The values by axis within one grain include tunnelling.", "Tunnelling isn't calculated again for the mean values without four-phonon scattering and with one isotope of each element, but is held at 0.80 W/(m K).", "By the fitted force constants, the lowest optical mode at Γ is 141 cm⁻¹, with 65% of its kinetic energy on Sc and 35% on O (28% on O1); and the lowest mode of the waves that double the cell, at q = (0, 1/2, 1) ≡ (1/2, 1/2, 0), is 42 cm⁻¹, with 57% of its kinetic energy on Sc and 43% on O (28% on O1 and 15% on O2). A mode can be low because its atoms are heavy, so these shares needn't show which atom is held most loosely. But a separate calculation by frozen waves gave 7 cm⁻¹ for the lowest mode of the waves that double the cell. So at least one of the two calculations is off there, and the conductivity may be too.", "In its harmonic spectrum, by frozen waves, a mode at Γ or on the zone's boundary is too soft, beside the calculation's noise, to be sure of its frequency or that it's real.", "The remaining notes are on the crystal's structure and ground state.", "The moments vanish in a run with spin–orbit coupling, so the magnetic order that is given may exist only without it."]}, "run_times": {"this_property": ["Drawing of randomly displaced supercells: 2 s on 4 vCPUs (AMD EPYC).", "r²SCAN single point, 78 runs (spin-polarised): from 20 s (57 atoms, 24 k-points) to 5.5 min (95 atoms, 72 k-points) on 16 vCPUs, summing to 2.2 h.", "phono3py and FourPhonon, phonon Boltzmann transport with three-phonon scattering and randomly sampled four-phonon processes, after a fit of force constants to given forces (19 atoms, 375 three-phonon q-points): 2.9 min on 16 vCPUs (AMD EPYC).", "Together these used 36 vCPU-hours."]}}